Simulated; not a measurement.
{"formula": "CuPtWO6", "space_group": "Pc", "property": "phonon spectrum", "method": {"name": "harmonic phonons by finite displacements in r²SCAN", "program": "The DFT code for the forces and phonopy 4.13 for the dynamical matrices, with our own scripts for the force constants, their interpolation and the sums", "known_error": "In our tests of r²SCAN on magnetic insulators, mostly with a U, the highest optical frequency at Γ, without any longitudinal shift, was typically 1% from the measured one and at worst 35% (17 crystals), and the entropy, which lacks the spins' part, up to 22% too low (4). Those tests had phonopy's usual interpolation, and not this one, which hasn't been tested against measurement. It's least sure for the softest sound waves, which it can make too stiff or too soft, and so for the displacements, above all in layers, chains or molecules."}, "notes": ["The force constants are from frozen waves at 8 distinct wavevectors, on a superlattice that is at least 9 Å across.", "The LO–TO splitting is from Born charges and ε∞ found by perturbation theory with PBEsol+U, on the crystal as relaxed in PBEsol+U, with a U of 7 eV on Cu and 6.2 eV on W, so the longitudinal modes and the highest frequency are less sure than the rest.", "The optical frequencies at Γ are without the shift of the longitudinal modes.", "On a superlattice under 10 Å across the displacements may be off by 5% or more, since it has few of the long waves on which they rest.", "The sums over the modes are given whether or not the crystal survives to each temperature, and leave out anharmonicity, thermal expansion and the spins' part.", "An instability between the calculated wavevectors could be missed, as could a weak one to a uniform strain.", "The Debye temperature is that of a Debye spectrum with the same mean frequency, and can lie far from the usual one, which rests on the sound waves.", "Wavevectors q are in the reciprocal axes of the conventional cell.", "The values leave out spin–orbit coupling.", "The remaining notes are on the crystal's structure and ground state.", "r²SCAN binds monovalent Cu in oxides too weakly against divalent Cu and the metal, by about 0.1 eV for each Cu atom in our test against measurement. So it makes Cu₂O unstable against CuO and Cu, though the real one is stable.", "r²SCAN can choose the wrong magnetic order, or give one to a crystal that really has none."], "caution": "The crystal's structure or ground state is in some doubt; see the notes after the results.", "values": {"has_imaginary_modes": false, "highest_frequency_cm-1": 877, "optical_frequencies_at_gamma_cm-1": [81, 83, 123, 138, 143, 147, 175, 175, 189, 201, 204, 206, 219, 227, 237, 247, 255, 269, 273, 285, 303, 311, 313, 327, 328, 362, 368, 400, 402, 431, 449, 451, 468, 501, 508, 524, 539, 548, 551, 563, 599, 606, 637, 643, 662, 664, 682, 756, 762, 868, 873], "highest_longitudinal_frequency_at_gamma_cm-1": 877, "frequencies_at_zone_boundary_cm-1": {"q = (0, 0, 1/2)": [52, 52, 56, 56, 114, 114, 148, 148, 153, 153, 170, 170, 188, 188, 217, 217, 225, 225, 261, 261, 275, 275, 299, 299, 311, 311, 331, 331, 366, 366, 400, 400, 442, 442, 474, 474, 513, 513, 536, 536, 549, 549, 591, 591, 626, 626, 669, 669, 687, 687, 759, 759, 873, 873], "q = (1/2, 0, 0)": [58, 92, 106, 109, 122, 130, 135, 147, 152, 157, 159, 166, 177, 196, 202, 213, 220, 246, 255, 257, 274, 276, 280, 291, 298, 309, 337, 338, 353, 359, 396, 399, 422, 427, 453, 455, 506, 509, 540, 555, 569, 570, 572, 586, 613, 619, 647, 669, 722, 725, 765, 773, 854, 857], "q = (0, 1/2, 0)": [64, 95, 103, 107, 126, 132, 134, 136, 139, 157, 160, 163, 174, 176, 215, 223, 243, 249, 255, 257, 268, 271, 285, 292, 298, 311, 316, 343, 344, 379, 403, 410, 421, 436, 440, 456, 504, 505, 536, 543, 567, 569, 579, 582, 616, 622, 659, 662, 707, 718, 778, 782, 853, 854], "q = (0, 1/2, 1/2)": [74, 74, 108, 108, 128, 128, 141, 141, 153, 153, 163, 163, 186, 186, 207, 207, 237, 237, 261, 261, 273, 273, 290, 290, 305, 305, 335, 335, 352, 352, 402, 402, 424, 424, 453, 453, 508, 508, 545, 545, 570, 570, 581, 581, 615, 615, 661, 661, 712, 712, 779, 779, 853, 853], "q = (1/2, 1/2, 1/2)": [83, 83, 105, 105, 111, 111, 135, 135, 139, 139, 185, 185, 200, 200, 213, 213, 243, 243, 246, 246, 275, 275, 286, 286, 331, 331, 339, 339, 356, 356, 390, 390, 449, 449, 470, 470, 505, 505, 534, 534, 555, 555, 578, 578, 630, 630, 650, 650, 669, 669, 772, 772, 867, 867], "q = (1/2, 0, 1/2)": [87, 87, 100, 100, 125, 125, 137, 137, 151, 151, 161, 161, 176, 176, 220, 220, 238, 238, 259, 259, 268, 268, 286, 286, 306, 306, 333, 333, 360, 360, 401, 401, 432, 432, 451, 451, 505, 505, 539, 539, 568, 568, 580, 580, 619, 619, 658, 658, 724, 724, 769, 769, 856, 856], "q = (1/2, 1/2, 0)": [92, 93, 95, 96, 123, 125, 134, 143, 150, 150, 174, 178, 192, 193, 204, 204, 238, 241, 248, 250, 270, 276, 277, 286, 324, 331, 336, 343, 370, 373, 381, 386, 438, 451, 464, 468, 510, 517, 538, 541, 553, 555, 564, 586, 616, 631, 642, 659, 673, 677, 767, 778, 866, 867]}, "dispersion_cm-1": {"(ζ, 0, 0)": {"ζ = 0": [0, 0, 0, 81, 83, 123, 138, 143, 147, 175, 180, 189, 201, 206, 209, 220, 227, 238, 247, 258, 269, 273, 285, 306, 311, 321, 327, 332, 368, 371, 399, 403, 431, 451, 464, 468, 507, 508, 524, 539, 548, 559, 565, 606, 607, 637, 654, 662, 682, 720, 756, 767, 870, 873], "ζ = 1/4*": [53, 61, 91, 99, 102, 127, 132, 143, 158, 163, 170, 177, 186, 196, 207, 215, 229, 230, 253, 266, 270, 280, 291, 293, 308, 317, 324, 336, 363, 375, 395, 400, 421, 435, 459, 464, 513, 514, 539, 543, 560, 561, 571, 590, 611, 623, 651, 660, 709, 720, 756, 768, 863, 865], "ζ = 1/2": [58, 92, 106, 109, 122, 130, 135, 147, 152, 157, 159, 166, 177, 196, 202, 213, 220, 246, 255, 257, 274, 276, 280, 291, 298, 309, 337, 338, 353, 359, 396, 399, 422, 427, 453, 455, 506, 509, 540, 555, 569, 570, 572, 586, 613, 619, 647, 669, 722, 725, 765, 773, 854, 857]}, "(0, ζ, 0)": {"ζ = 0": [0, 0, 0, 81, 83, 123, 138, 143, 147, 175, 180, 189, 202, 204, 211, 219, 229, 237, 248, 255, 269, 275, 285, 303, 313, 322, 328, 348, 362, 371, 400, 402, 432, 449, 451, 468, 501, 513, 524, 539, 551, 560, 563, 599, 607, 643, 653, 664, 682, 705, 762, 784, 868, 874], "ζ = 1/4*": [49, 64, 87, 100, 103, 126, 130, 137, 154, 158, 170, 178, 187, 206, 212, 216, 230, 240, 254, 259, 269, 279, 290, 296, 308, 320, 323, 334, 360, 376, 400, 404, 426, 432, 446, 464, 506, 519, 534, 539, 554, 567, 572, 592, 605, 634, 653, 665, 698, 706, 765, 783, 862, 865], "ζ = 1/2": [64, 95, 103, 107, 126, 132, 134, 136, 139, 157, 160, 163, 174, 176, 215, 223, 243, 249, 255, 257, 268, 271, 285, 292, 298, 311, 316, 343, 344, 379, 403, 410, 421, 436, 440, 456, 504, 505, 536, 543, 567, 569, 579, 582, 616, 622, 659, 662, 707, 718, 778, 782, 853, 854]}, "(0, 0, ζ)": {"ζ = 0": [0, 0, 0, 81, 83, 123, 138, 143, 147, 175, 176, 189, 201, 204, 206, 220, 227, 244, 247, 257, 269, 273, 285, 305, 311, 314, 327, 328, 366, 368, 399, 402, 431, 451, 468, 493, 502, 508, 539, 540, 548, 552, 570, 606, 633, 637, 661, 662, 682, 688, 756, 762, 872, 872], "ζ = 1/4*": [28, 28, 59, 74, 75, 131, 142, 147, 150, 164, 171, 175, 191, 202, 212, 217, 227, 234, 253, 262, 272, 274, 290, 304, 310, 313, 329, 330, 366, 368, 400, 401, 434, 448, 469, 485, 507, 511, 538, 538, 549, 551, 578, 601, 628, 631, 665, 666, 684, 688, 757, 762, 873, 873], "ζ = 1/2": [52, 52, 56, 56, 114, 114, 148, 148, 153, 153, 170, 170, 188, 188, 217, 217, 225, 225, 261, 261, 275, 275, 299, 299, 311, 311, 331, 331, 366, 366, 400, 400, 442, 442, 474, 474, 513, 513, 536, 536, 549, 549, 591, 591, 626, 626, 669, 669, 687, 687, 759, 759, 873, 873]}}, "density_of_states": {"bin_width_cm-1": 50, "percent_of_modes": [1, 5, 10, 10, 8, 11, 7, 7, 5, 4, 7, 7, 5, 4, 2, 4, 0, 4]}, "mean_frequency_cm-1": 382, "mean_frequency_by_element_cm-1": {"Cu": 197, "Pt": 201, "W": 186, "O": 476}, "debye_temperature_of_the_mean_frequency_K": 733, "widest_gap_cm-1": 65, "branch_groups": [{"branches": 36, "range_cm-1": [0, 493], "kinetic_energy_percent": {"O": 52, "Cu": 16, "W": 16, "Pt": 16}}, {"branches": 14, "range_cm-1": [501, 727], "kinetic_energy_percent": {"O": 96}}, {"branches": 2, "range_cm-1": [755, 784], "kinetic_energy_percent": {"O": 98}}, {"branches": 2, "range_cm-1": [849, 877], "kinetic_energy_percent": {"O": 99}}], "zero_point_energy_meV_per_atom": 71.0, "vibrational_free_energy_meV_per_atom": {"50 K": 71, "100 K": 70, "200 K": 61, "298 K": 46, "600 K": -36, "1000 K": -200}, "vibrational_entropy_J_per_K_mol_atoms": {"50 K": 1.1, "100 K": 4.3, "200 K": 11.8, "298 K": 18.3, "600 K": 33.0, "1000 K": 45.1}, "isochoric_heat_capacity_J_per_K_mol_atoms": {"50 K": 2.5, "100 K": 7.3, "200 K": 14.4, "298 K": 18.5, "600 K": 22.9, "1000 K": 24.1}, "isochoric_specific_heat_at_298_K_J_per_g_K": 0.309, "mean_on_site_force_constant_N_per_m": {"Cu": 169, "Pt": 671, "W": 526, "O": 249}, "rms_displacement_along_one_axis_at_298_K_Å": {"Cu": 0.07, "Pt": 0.053, "W": 0.054, "O": 0.078}, "rms_displacement_along_one_axis_at_0_K_Å": {"Cu": 0.039, "Pt": 0.025, "W": 0.026, "O": 0.053}, "rms_displacement_by_axis_at_298_K_Å": {"Cu": {"a": 0.074, "b": 0.074, "c": 0.061}, "Pt": {"a": 0.055, "b": 0.055, "c": 0.048}, "W": {"a": 0.056, "b": 0.056, "c": 0.05}, "O": {"a": 0.081, "b": 0.081, "c": 0.07}}}, "structure": {"cell": {"a": 4.621, "b": 4.636, "c": 10.144, "beta": 115.64}, "sites": [["Cu", "2a", 0, 0.2492, 0], ["Pt", "2a", 0.327, 0.2639, 0.3313], ["W", "2a", 0.6672, 0.2405, 0.6696], ["O", "2a", 0.0218, 0.4287, 0.8265], ["O", "2a", 0.3203, 0.0577, 0.5046], ["O", "2a", 0.3798, 0.4722, 0.172], ["O", "2a", 0.6087, 0.029, 0.8116], ["O", "2a", 0.6977, 0.4315, 0.5063], ["O", "2a", 0.9665, 0.0673, 0.164]], "relaxed_in": "r²SCAN", "starting_structure": "a calculated one from the Alexandria database"}, "ground_state": {"method": "r²SCAN", "program": "dft", "energy_above_hull_meV_per_atom": 71, "magnetic_order": "antiferromagnetic"}, "notes_on_the_results": {"notes": ["For the interpolation, each force constant, apart from the dipoles' part, which is summed by Ewald's method, is shared among its pair's periodic images, with weights that fall as the seventh power of their distance, and the shares are then adjusted to meet Born and Huang's conditions of rotational invariance and zero stress. That leaves the modes at the superlattice's own wavevectors as they were calculated.", "The zone's boundary is listed only where a wave doubles the cell. The softest mode there has 39% of its kinetic energy on W, 34% on Pt, 17% on O and 11% on Cu.", "The forces are those of its calculated antiferromagnetic order at 0 K.", "The dispersion's lines are in the reciprocal axes of the conventional cell, and run from Γ up to the wave that doubles the primitive cell. A point with * is interpolated, which is least sure for the lowest branches, and can make a real mode imaginary, or an imaginary one real. At ζ = 0 the longitudinal modes have their shift for that direction. On a superlattice under 10 Å across, a low mode with * can be off by half or more, as one was in our test of HfVGe.", "The remaining notes are on the crystal's structure and ground state.", "The crystal's relaxation began in space group P4_2nm with 18 atoms in the primitive cell, and didn't keep that symmetry.", "Without a U, the gap in r²SCAN of a compound with moments on an open d shell can be several times too narrow."]}, "run_times": {"this_property": ["r²SCAN single point, 245 runs (spin-polarised): from 77 s (36 atoms, 160 k-points) to 11 min (72 atoms, 80 k-points) on 16 vCPUs, summing to 15 h.", "PBEsol+U single point, 2 runs (36 atoms, 24 k-points, spin-polarised): 38 to 40 s each on 4 vCPUs (AMD EPYC).", "PBEsol+U single point, 2 runs (36 atoms, 96 k-points, spin-polarised): 41 s each on 16 vCPUs (AMD EPYC).", "PBEsol+U search for the lowest filling of the orbitals (36 atoms, 8 k-points, spin-polarised, light settings): 2.0 min on 4 vCPUs (AMD EPYC).", "PBEsol+U relaxation (36 atoms, 60 k-points, spin-polarised, 6 steps): 66 s on 16 vCPUs (AMD EPYC).", "PBEsol+U single point with band energies, 3 runs (36 atoms, 96 k-points, spin-polarised): from 62 s (bands at 10 k-points) to 1.8 min (bands at 114 k-points) on 16 vCPUs (AMD EPYC), summing to 4.2 min.", "PBEsol+U DFPT permittivity and Born charges with their ground state (36 atoms, 72 k-points, further k-points of its own for the field's response, spin-polarised): 4.6 min on 16 vCPUs (AMD EPYC).", "phonopy, phonon spectrum and thermal properties from given force constants (18 atoms): 6 s on 4 vCPUs (AMD EPYC).", "phonopy, phonon spectrum and thermal properties from given force constants (18 atoms): 42 s on 1 vCPU (Intel Xeon).", "phonopy, phonon density of states from given force constants (18 atoms): 14 s on 1 vCPU (Intel Xeon).", "phonopy, phonon dispersion from given force constants (18 atoms): 1 s on 1 vCPU (Intel Xeon).", "Together these used 251 vCPU-hours."]}}